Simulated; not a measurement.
{"formula": "RbCeSe2", "space_group": "R-3m", "property": "Bader charges", "method": {"name": "r²SCAN+rVV10, with Bader's analysis of the density", "program": "our DFT code", "known_error": "In our tests on over 100 crystals, our DFT code's and VASP's mean charges of an element differed by 0.01 e in the median, and by about 0.3 e at most, in perchlorates, where our DFT code's match a calculation with all the electrons."}, "notes": ["A Bader charge is not an oxidation state: in a salt it's usually smaller, and in an alloy it also counts how the atoms share the space.", "Our own script averages the atoms' charges, and gives any maximum of the density on a bond between two like atoms of a non-metal or metalloid to those atoms.", "The remaining notes are on the crystal's structure and ground state.", "r²SCAN leaves the 4f electron of trivalent Ce at the Fermi level, which can make an insulator a metal. A partly filled 4f shell has several states in r²SCAN, and a calculation can end in one that is up to 0.1 eV per atom above the lowest.", "r²SCAN+rVV10 can choose the wrong magnetic order, or give one to a crystal that really has none."], "caution": "The crystal's structure or ground state is in some doubt; see the notes after the results.", "values": {"mean_charges_e": {"Rb": 0.79, "Ce": 1.82, "Se": -1.3}, "mean_basin_volumes_Å3": {"Rb": 29.0, "Ce": 21.7, "Se": 40.5}}, "structure": {"cell": {"a": 4.394, "c": 23.62}, "sites": [["Rb", "3a", 0, 0, 0], ["Ce", "3b", 0, 0, 0.5], ["Se", "6c", 0, 0, 0.2343]], "relaxed_in": "r²SCAN+rVV10", "starting_structure": "a measured one from the Crystallography Open Database"}, "ground_state": {"method": "r²SCAN+rVV10", "program": "our DFT code", "energy_above_hull_meV_per_atom": 0, "magnetic_order": "antiferromagnetic", "kind_of_order_is_decided_in_this_method": false}, "notes_on_the_results": {"notes": ["The remaining notes are on the crystal's structure and ground state.", "The magnetic order is undecided, since the lowest states are too close to rank with confidence.", "Beside the open 4f shell of trivalent Ce, the gap in r²SCAN+rVV10 usually opens at the 4f levels, and one of this size was typically a third of HSE06's in our tests."]}, "run_times": {"this_property": ["Our DFT code, r²SCAN+rVV10 single point with Bader charges (8 atoms, 196 k-points, spin-polarised): 31 s on 16 vCPUs (AMD EPYC)."]}}